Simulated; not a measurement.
{"formula": "Ru2HfIn", "space_group": "P4/mmm", "property": "plasma frequency and Fermi velocity", "method": {"name": "r²SCAN", "program": "The DFT code and BoltzTraP2 26.3.1", "known_error": "In our tests on 28 metals, its plasma frequencies missed the measured ones by 13% in the median and were mostly too high, most of all in the magnets Fe and FeSn, at 1.7 and 2.6 times the measured."}, "notes": ["BoltzTraP2 interpolated the bands from 664 irreducible k-points. The sums over the Fermi surface are at 300 K, without spin–orbit coupling. The plasma frequency is Drude's, unscreened. All electrons are taken to have one mean free path λ, which isn't calculated. Correlations that make electrons heavier are left out."], "values": {"plasma_frequency_eV": 4.42, "rms_fermi_velocity_1e5_m_per_s": 4.78, "resistivity_times_mean_free_path_1e-16_ohm_m2": 13.4, "lowest_plasma_frequency_eV": 3.69, "highest_plasma_frequency_eV": 4.74, "resistivity_times_mean_free_path_along_best_axis_1e-16_ohm_m2": 12.9, "resistivity_times_mean_free_path_along_worst_axis_1e-16_ohm_m2": 14.4}, "structure": {"cell": {"a": 3.23, "c": 6.375}, "sites": [["Ru", "2g", 0, 0, 0.2469], ["Hf", "1c", 0.5, 0.5, 0], ["In", "1d", 0.5, 0.5, 0.5]], "relaxed_in": "r²SCAN", "starting_structure": "a calculated one from the Alexandria database"}, "ground_state": {"method": "r²SCAN", "program": "dft", "energy_above_hull_meV_per_atom": 37, "magnetic_order": "none"}, "notes_on_the_results": {"notes": ["The plasma frequency is 4.74 eV in the ab plane and 3.69 along c, with a root mean square of 4.42. On their own k-mesh, these sums have 0.54 states per eV and atom at the Fermi level.", "The resistivity times λ is 12.9 × 10⁻¹⁶ Ω m² in the ab plane and 14.4 along c, with a harmonic mean of 13.4."]}, "run_times": {"this_property": ["r²SCAN single point with band energies, 5 runs (4 atoms, 648 k-points): from 8 s (bands at 108 k-points) to 29 s (bands at 664 k-points) on 4 vCPUs (Intel Xeon), summing to 79 s.", "BoltzTraP2, band interpolation and Boltzmann transport, 3 runs (4 atoms, 5 bands): from 6 s (108 irreducible k-points) to 10 s (664 irreducible k-points) on 4 vCPUs (AMD EPYC), summing to 23 s.", "Together these used 6.8 vCPU-minutes."]}}